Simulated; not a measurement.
{"formula": "Ba2CaBi2", "space_group": "Cmc2_1", "property": "point defect", "of": {"defect": "interstitial Ba"}, "method": {"name": "HSE06 supercell at one k-point, with the atoms held where r²SCAN+rVV10 left them after a search in PBEsol, and corrected for its size", "program": "VASP 6.6.1, with our DFT code for the band gap and the permittivities, and pydefect 0.10.1 for the correction"}, "notes": ["Charges from +2 to 0 were calculated, in a supercell of 50 atoms whose images lie 13.2 Å apart. There, at one mean-value k-point, away from Γ, VASP relaxed eight defect structures with PBEsol, and then, with r²SCAN+rVV10, the best at each charge that the defect held. A relaxation stops, often at its first step in the second functional, once it is predicted to gain under 4 meV more in the first or 8 meV in the second, and that gain is counted. One that runs out of steps may have up to 50 meV left. The size correction (after Kumagai and Oba) uses a static permittivity of 14.4 to 15.3 by axis.", "Only its likeliest places were calculated, so a lower one may have been missed. Only the nearest neighbours are listed, so longer bonds may be left out.", "The remaining notes are on the crystal's structure and ground state.", "Without spin–orbit coupling, the gap in r²SCAN+rVV10 of a compound of Pb, Bi or Po can be far wider than the real one, as it is in PbTe and Bi₂Te₃.", "With spin–orbit coupling a gap in r²SCAN+rVV10 is usually too narrow, so it needn't be nearer the real one than the gap without."], "caution": "Some of these results are doubtful; see the notes after them.", "structure": {"cell": {"a": 5.169, "b": 19.292, "c": 8.694}, "sites": [["Ba", "4a", 0, 0.0361, 0], ["Ba", "4a", 0, 0.2018, 0.3338], ["Ca", "4a", 0, 0.404, 0.1521], ["Bi", "4a", 0, 0.1762, 0.7428], ["Bi", "4a", 0, 0.438, 0.7903]], "relaxed_in": "r²SCAN+rVV10", "starting_structure": "a calculated one from the Alexandria database"}, "values": {"host_band_gap_eV": 1.36, "stable_charges": [2, 1, 0], "further_charges_may_be_stable": true, "transition_levels": [{"charges": "+2/+1", "above_valence_band_eV": 1.23, "below_conduction_band_eV": 0.13}, {"charges": "+1/0", "above_valence_band_eV": null, "below_conduction_band_eV": null}]}, "ground_state": {"method": "r²SCAN+rVV10", "program": "our DFT code", "energy_above_hull_meV_per_atom": 1, "magnetic_order": "none"}, "notes_on_the_results": {"notes": ["VASP then ran HSE06 on three of the defect's structures and on the perfect cell, with the atoms held. Those are the states that were stable in r²SCAN or might become so, and the hybrid hasn't tested any other charge. The valence-band top is the perfect cell's highest level, moved by r²SCAN's step from its k-point to the true top, and the gap of 1.4 eV is HSE06's by our DFT code. These values leave out spin–orbit coupling, which narrows the ground state's gap by 0.37 eV.", "As the Fermi level rises through the gap, the defect's charge goes from +2 to +1, then 0. (+2/+1) lies 1.23 eV above the valence-band top and 0.13 eV below the conduction-band bottom. (+1/0) isn't settled: at a charge of 0, a further electron may well be held like the one before it, but this method can't show by how much. It isn't known whether the defect can turn negative.", "Counting from the valence-band top, the study from r²SCAN+rVV10's energies, in the same gap, has (+2/+1) at 1.16 eV; (+1/0) not settled.", "At a charge of +2, it has 4 Bi at 3.37 to 3.52 Å, 2 Ba at 3.74 to 4.10 Å and 1 Ca at 3.87 Å, and one Ba atom has moved 1.4 Å away from it. At a charge of +1, with one unpaired electron, it has 4 Bi at 3.40 to 3.62 Å, 5 Ba at 3.70 to 4.14 Å and 1 Ca at 4.00 Å, and one Ba atom has moved 1.4 Å away from it.", "These further numbers aren't settled. By HSE06's own states, at +2, +1 and 0, (+1/0) lies 0.10 eV inside the conduction band."], "on_the_method": {"known_error": "This sort of defect wasn't checked systematically, but donors' levels deeper than 0.1 eV were 0.3 eV from measured ones on average, and anion vacancies' 0.5 eV."}}, "run_times": {"this_property": ["Our DFT code, r²SCAN single point, 2 runs (10 atoms): 14 s (24 k-points) and 33 s (120 k-points) on 4 vCPUs (AMD EPYC).", "Our DFT code, r²SCAN single point with band energies, 2 runs (10 atoms, 24 k-points): 16 s (bands at 8 k-points) and 36 s (bands at 49 k-points) on 4 vCPUs (AMD EPYC).", "Our DFT code, HSE06 single point with band energies (10 atoms, 48 k-points, bands at 1 k-point): 1.8 min on 32 vCPUs (AMD EPYC).", "Our DFT code, r²SCAN single point with band energies (10 atoms, 48 k-points, bands at 4 k-points): 19 s on 4 vCPUs (AMD EPYC).", "Our DFT code, r²SCAN DFPT Γ-point phonons, permittivity and Born charges with their ground state (10 atoms, 48 k-points, 324-point k-mesh for the density and further k-points of its own for the field's response): 2.6 min on 16 vCPUs (AMD EPYC).", "pydefect, finite-size charge corrections, 9 runs: 2 to 3 s each on 4 vCPUs, summing to 19 s.", "Its runs, timed or not, include those on the perfect crystal, and the semilocal search for the defect's structures."]}}